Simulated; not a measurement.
{"formula": "TiOCl", "space_group": "Pmmn", "property": "relaxed structure and ground state", "method": {"name": "optB88-vdW", "program": "VASP 6.6.1", "in_general": "The crystal is relaxed with density functional theory in VASP, a plane-wave PAW code, using optB88-vdW, a nonlocal van der Waals functional, with spin. DFT starts from a learned potential's guess (PET-MAD or PET-OMat) where that lies near the starting structure, and from the starting structure too where the guess goes far. A few collinear magnetic orders are tried wherever a moment survives, and the relaxation keeps the starting symmetry unless such an order lowers it. All this is at 0 K, for perfectly ordered crystals, without zero-point energy, spin–orbit coupling or a Hubbard U. VASP gives the energies, forces and stresses, and our own optimiser moves the atoms and the cell, with the stress corrected for the finite cutoff."}, "values": {"volume_Å3_per_atom": 16.29, "density_g_per_cm3": 3.37, "formation_energy_eV_per_atom": -2.592, "band_gap_eV": 0.0, "magnetic_order": "none"}, "structure": {"origin_choice": 2, "cell": {"a": 3.251, "b": 4.005, "c": 7.506}, "sites": [["Ti", "2a", 0.25, 0.25, 0.0931], ["O", "2b", 0.25, 0.75, 0.0792], ["Cl", "2b", 0.25, 0.75, 0.6683]], "relaxed_in": "optB88-vdW", "starting_structure": "a measured one from the Crystallography Open Database", "before_relaxation": {"space_group": "Pmmn", "origin_choice": 2, "cell": {"a": 3.361, "b": 3.786, "c": 8.045}, "sites": [["Ti", "2a", 0.25, 0.25, 0.1193], ["O", "2b", 0.25, 0.75, 0.0554], ["Cl", "2b", 0.25, 0.75, 0.668]]}}, "measured": ["Measured at an unlisted temperature: a = 3.361 Å, b = 3.786 Å and c = 8.045 Å (Zhurnal Neorganicheskoi Khimii 35, 1945, 1990; COD 1534961). The relaxed volume is 4.5% smaller. In the measured cell, the relaxed fractional coordinates put every atom within 0.22 Å of its measured place."], "notes_on_the_results": {"notes": ["Relaxed TiOCl: space group Pmmn, 6 atoms in the primitive cell, 16.29 Å³ per atom, 3.37 g/cm³", "Neighbours: Ti has 4 O (2 at 2.01 and 2 at 2.08 Å) and 2 Cl at 2.42 Å [TiO₄Cl₂ octahedron, angles 84 to 103°]. O has 4 Ti (2 at 2.01 and 2 at 2.08 Å). Cl has 2 Ti at 2.42 Å (84° apart). The shortest Ti–Ti distance is 2.93 Å.", "The strongest bonds, judged by their lengths, form layers, and the shortest contact between those is Cl–Cl at 3.61 Å.", "DFT ends in this structure both from the starting structure and from a learned potential's guess.", "Formation energy: −2.592 eV per atom, from hcp Ti (space group P6_3/mmc), O₂ molecules and Cl₂ molecules.", "Magnetism: no moments.", "This is the lowest state found from eight collinear starts. On the structure relaxed from parallel spins, rougher runs with fewer k-points give the states these energies in meV per Ti, by the share of Ti–Ti pairs that are opposed: parallel (0.2 μB on Ti), −3.5; all at 6.63 Å (0.2 μB on Ti), −2.4; no moments, 0. With each relaxed and with the full k-points, none of them keeps its moments.", "Band gap (optB88-vdW): none, so it is a metal. The density of states at the Fermi level, averaged over about 0.1 eV, is 0.59 per eV per atom."]}, "run_times": {"this_calculation": ["VASP, optB88-vdW single point, 11 runs (light settings): from 29 s (6 atoms, 128 k-points) to 2.5 min (12 atoms, 72 k-points, spin-polarised) on 16 vCPUs, summing to 14 min.", "The learned potential PET-OMat, finite-difference Hessian to precondition DFT's relaxation, 9 runs: from 10 s to 18 s (both of those: 6 atoms) on 4 vCPUs (Intel Xeon), summing to 2.0 min.", "VASP, optB88-vdW relaxation, 9 runs: from 73 s (6 atoms, 80 k-points, 3 steps) to 15 min (12 atoms, 120 k-points, spin-polarised, 5 steps) on 16 vCPUs, summing to 65 min.", "VASP, optB88-vdW single point with band energies (6 atoms, 448 k-points, bands at 225 k-points): 1.7 min on 16 vCPUs (Intel Xeon).", "Together these used 22 vCPU-hours."]}}